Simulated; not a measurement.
{"formula": "YSe2", "space_group": "P2_1/c", "property": "band gap", "method": {"name": "HSE06, without phonons or spin–orbit coupling, but for the values that name the coupling", "program": "dft"}, "notes": ["Coordinates of k are in the reciprocal axes of the conventional cell."], "structure": {"cell": {"a": 8.275, "b": 4.084, "c": 8.26, "beta": 90.18}, "sites": [["Y", "4e", 0.2256, 0.221, 0.3733], ["Se", "4e", 0.1299, 0.742, 0.1255], ["Se", "4e", 0.4973, 0.6867, 0.3807]], "relaxed_in": "r²SCAN", "starting_structure": "a calculated one from the Alexandria database"}, "values": {"band_gap_eV": 0.55, "gap_type": "indirect", "valence_top_at": "zone-boundary point k = (0.5, 0.5, −0.5)", "conduction_bottom_at": "Γ", "least_direct_gap_eV": 1.61, "least_direct_gap_at": "Γ", "band_gap_with_spin_orbit_eV": 0.53}, "ground_state": {"method": "r²SCAN", "program": "dft", "energy_above_hull_meV_per_atom": 23, "band_gap_eV": 0.29, "magnetic_order": "none"}, "notes_on_the_results": {"notes": ["The gap with spin–orbit coupling is HSE06's, less the 0.02 eV that the coupling takes from the gap in r²SCAN on this structure."], "on_the_method": {"known_error": "In our tests on 27 semiconductors to which it gave under 1 eV, HSE06 missed the measured gap by 0.2 eV on average."}}, "run_times": {"this_property": ["HSE06 single point with band energies, 2 runs (12 atoms, 72 k-points): 38 s (bands at 1 k-point) and 57 s (bands at 4 k-points) on 16 vCPUs (AMD EPYC).", "r²SCAN+SOC single point with band energies (12 atoms, 60 k-points, with a search for the band edges over many further k-points): 19 s on 16 vCPUs (AMD EPYC).", "Together these used 30 vCPU-minutes.", "Of these, the runs added for a study of the band edges with spin–orbit coupling (methods run: r²SCAN+SOC) used 5.1 vCPU-minutes.", "A calculation may also rest on runs that weren't added for it."]}}